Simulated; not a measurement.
{"formula": "LaCoIn2Te", "space_group": "P4/mmm", "property": "plasma frequency and Fermi velocity", "method": {"name": "r²SCAN+rVV10", "program": "The DFT code and BoltzTraP2 26.3.1", "known_error": "In our tests on 28 metals, its plasma frequencies missed the measured ones by 13% in the median and were mostly too high, most of all in the magnets Fe and FeSn, at 1.7 and 2.6 times the measured."}, "notes": ["BoltzTraP2 interpolated the bands from 392 irreducible k-points. The sums over the Fermi surface are at 300 K, without spin–orbit coupling. The plasma frequency is Drude's, unscreened. All electrons are taken to have one mean free path λ, which isn't calculated. Correlations that make electrons heavier are left out.", "The remaining notes are on the crystal's structure and ground state.", "r²SCAN puts the magnetic metals Cr, Fe and Co too low in energy beside many of their compounds, so this crystal's energy above the hull may be too high."], "structure": {"cell": {"a": 4.969, "c": 5.098}, "sites": [["La", "1a", 0, 0, 0], ["Co", "1b", 0, 0, 0.5], ["In", "2e", 0, 0.5, 0.5], ["Te", "1c", 0.5, 0.5, 0]], "relaxed_in": "r²SCAN+rVV10", "starting_structure": "a calculated one from the Alexandria database"}, "values": {"plasma_frequency_eV": 2.5, "rms_fermi_velocity_1e5_m_per_s": 5.61, "resistivity_times_mean_free_path_1e-16_ohm_m2": 45.7, "lowest_plasma_frequency_eV": 2.22, "highest_plasma_frequency_eV": 2.62, "resistivity_times_mean_free_path_along_best_axis_1e-16_ohm_m2": 42.7, "resistivity_times_mean_free_path_along_worst_axis_1e-16_ohm_m2": 53.3}, "ground_state": {"method": "r²SCAN+rVV10", "program": "dft", "energy_above_hull_meV_per_atom": 148, "magnetic_order": "none"}, "notes_on_the_results": {"notes": ["The plasma frequency is 2.62 eV in the ab plane and 2.22 along c, with a root mean square of 2.50. On their own k-mesh, these sums have 0.19 states per eV and atom at the Fermi level.", "The resistivity times λ is 42.7 × 10⁻¹⁶ Ω m² in the ab plane and 53.3 along c, with a harmonic mean of 45.7."]}, "run_times": {"this_property": ["r²SCAN+rVV10 single point with band energies, 2 runs (5 atoms, 360 k-points): 11 s (bands at 70 k-points) and 13 s (bands at 165 k-points) on 4 vCPUs (AMD EPYC).", "r²SCAN+rVV10 single point with band energies, 3 runs (5 atoms, 360 k-points): from 9 s (bands at 392 k-points) to 10 s (bands at 320 k-points) on 16 vCPUs (AMD EPYC), summing to 28 s.", "BoltzTraP2, band interpolation and Boltzmann transport, 3 runs (5 atoms, 4 bands): from 4 s (70 irreducible k-points) to 6 s (392 irreducible k-points) on 4 vCPUs (Intel Xeon), summing to 14 s.", "Together these used 10 vCPU-minutes."]}}